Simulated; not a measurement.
{"formula": "K2CrF5", "space_group": "Pnma", "property": "magnetic ground state among collinear orders", "method": {"name": "r²SCAN+U (U = 1 eV on Cr)", "program": "dft", "known_error": "On oxides and halides with a U in our tests, it told rightly whether a magnet has a net moment or is an antiferromagnet in 158 of 184, missed measured ordered moments by 0.3 μB on average, and gave an order to 10 of 11 that really have none. Its competing phases and elements may have used any of our builds. Put on one zero, their energies agreed within 0.13 meV per atom in nine of ten, but about one magnetic run in fifty ended in another state."}, "notes": ["The moments are spins alone, and a site's is that within a sphere whose radius is about 0.4 of its atom's shortest bond.", "In our tests on five chlorides and bromides, the gap in r²SCAN with a U was up to 1.5 eV too narrow. We have tested no fluoride, whose gap may be several eV too narrow."], "caution": "Some of these results are doubtful; see the notes after them.", "structure": {"cell": {"a": 7.3, "b": 5.599, "c": 11.509}, "sites": [["K", "4c", 0.0128, 0.25, 0.2241], ["K", "4c", 0.3499, 0.25, 0.9167], ["Cr", "4c", 0.3339, 0.25, 0.5615], ["F", "4a", 0, 0, 0], ["F", "4c", 0.2132, 0.25, 0.4132], ["F", "4c", 0.4743, 0.25, 0.6983], ["F", "8d", 0.1808, 0.0065, 0.6159]], "relaxed_in": "r²SCAN+U (U = 1 eV on Cr)", "starting_structure": "a guess, made by putting other elements into another crystal's structure, and relaxing or resizing it with learned potentials"}, "values": {"magnetic_order": "antiferromagnetic", "kind_of_order_is_decided_in_this_method": true, "net_moment_μB_per_formula_unit": 0.0, "site_moments_μB": {"Cr": [2.36, -2.36]}, "list_of_orders": [{"order": "the ground state's order (spins opposed in all of the Cr–Cr pairs at 3.97 Å and none at 5.67 Å)", "energy_meV_per_magnetic_atom": -9.1}, {"order": "spins opposed in all of the Cr–Cr pairs at 3.97 Å and half at 5.67 Å", "energy_meV_per_magnetic_atom": -9.0}, {"order": "spins opposed in all of the Cr–Cr pairs at 3.97 Å and all at 5.67 Å", "energy_meV_per_magnetic_atom": -9.0}, {"order": "spins opposed in half of the Cr–Cr pairs at 3.97 Å and none at 5.67 Å", "energy_meV_per_magnetic_atom": -4.6}, {"order": "parallel spins", "energy_meV_per_magnetic_atom": 0}]}, "ground_state": {"method": "r²SCAN+U", "program": "dft", "energy_above_hull_meV_per_atom": 0}, "notes_on_the_results": {"notes": ["By their coarse meshes of k-points, the list's energies can be several meV off.", "Spins are opposed in all of the Cr–Cr pairs at 3.97 Å and in none at 5.60 Å. The spins form alternating (010) layers, 2.8 Å apart. The pairs that F bridges at over 140° are Cr–F–Cr at 3.97 Å (180°), all opposed.", "This is the lowest state found from 11 collinear starts. The list's distances and energies, per Cr, are from rougher runs with fewer k-points, on the structure relaxed from parallel spins. With the full k-points, and relaxed only where that promised a gain, this state lies 9.1 meV per Cr below parallel spins. Relaxing this order promised next to no gain, so its structure is the one to which the parallel start relaxed. The list leaves out further states, from −4.6 up."]}}